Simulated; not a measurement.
{"formula": "CoSi(BO3)2", "space_group": "R-3", "property": "infrared spectrum", "method": {"name": "r²SCAN+U (U = 2.3 eV on Co), from the harmonic vibrations at Γ and the Born charges, with those charges from Berry phases, and with the electronic permittivity in HSE06", "program": "dft", "known_error": "In our tests of r²SCAN on 200 measured infrared and Raman lines of 41 crystals, half of the frequencies were within 1.6% and nine in ten within 7%, soft ones worst, but no intensity was compared with a measurement; none of those tests was on a magnet."}, "notes": ["In our tests HSE06's electronic permittivity was 5% below the measured one in MnO, and 7 to 25% below PBEsol+U's in four oxides.", "By symmetry, the optical modes are 4Ag + 4Eg, seen in Raman spectra alone; and 5Au + 5Eu, seen in infrared spectra alone.", "Only a few kinds of bond are examined in naming a mode's motion, so it may also stretch others.", "The lines are at their harmonic, transverse frequencies. Stability away from Γ wasn't calculated. Intensities are areas, averaged over directions and for a mole of the formula as it's written. A relative one has the largest as 100, and is null where symmetry forbids the line. Brackets give the direction of the field that is absorbed. Only the main shares of the kinetic energy are given.", "The remaining notes are on the crystal's structure and ground state.", "In our tests on oxides, the gap in r²SCAN with a U missed measured ones by 0.5 eV on average, and was about as often too wide as too narrow.", "r²SCAN+U can choose the wrong magnetic order, or give one to a crystal that really has none."], "caution": "The crystal's structure or ground state is in some doubt; see the notes after the results.", "structure": {"cell": {"a": 4.502, "c": 14.082}, "sites": [["Co", "3a", 0, 0, 0], ["Si", "3b", 0, 0, 0.5], ["B", "6c", 0, 0, 0.2392], ["O", "18f", 0.0378, 0.3226, 0.241]], "relaxed_in": "r²SCAN+U (U = 2.3 eV on Co)", "starting_structure": "a guess, made by putting other elements into a structure that a learned potential had relaxed, and scaling its cell"}, "values": {"infrared_active_lines": 10, "strongest_line_cm-1": 1263, "its_intensity_km_per_mol": 4643, "total_intensity_km_per_mol": 9302, "highest_polar_longitudinal_frequency_cm-1": 1446, "lines": [{"frequency_cm-1": 219, "symmetry": "Au (∥ c)", "relative_intensity": 6, "raman_active": false, "kinetic_energy": "Co 67%, O 28%"}, {"frequency_cm-1": 239, "symmetry": "Eu (⊥ c)", "relative_intensity": 4, "raman_active": false, "kinetic_energy": "Co 69%, O 21%"}, {"frequency_cm-1": 303, "symmetry": "Eg", "relative_intensity": null, "raman_active": true, "kinetic_energy": "O 88%", "motion": "shifts BO₃ groups"}, {"frequency_cm-1": 365, "symmetry": "Eu (⊥ c)", "relative_intensity": 0, "raman_active": false, "kinetic_energy": "O 93%", "motion": "turns BO₃ groups"}, {"frequency_cm-1": 438, "symmetry": "Ag", "relative_intensity": null, "raman_active": true, "kinetic_energy": "O 80%, B 20%", "motion": "shifts BO₃ groups"}, {"frequency_cm-1": 447, "symmetry": "Eg", "relative_intensity": null, "raman_active": true, "kinetic_energy": "O 96%", "motion": "turns BO₃ groups"}, {"frequency_cm-1": 465, "symmetry": "Au (∥ c)", "relative_intensity": 0, "raman_active": false, "kinetic_energy": "O 91%", "motion": "turns BO₃ groups"}, {"frequency_cm-1": 517, "symmetry": "Ag", "relative_intensity": null, "raman_active": true, "kinetic_energy": "O 68%, B 32%"}, {"frequency_cm-1": 539, "symmetry": "Au (∥ c)", "relative_intensity": 5, "raman_active": false, "kinetic_energy": "Si 73%, B 22%", "motion": "stretches Si–O"}, {"frequency_cm-1": 543, "symmetry": "Eu (⊥ c)", "relative_intensity": 52, "raman_active": false, "kinetic_energy": "Si 72%, O 25%", "motion": "stretches Si–O"}, {"frequency_cm-1": 689, "symmetry": "Eg", "relative_intensity": null, "raman_active": true, "kinetic_energy": "O 92%", "motion": "bends BO₃ groups"}, {"frequency_cm-1": 713, "symmetry": "Au (∥ c)", "relative_intensity": 25, "raman_active": false, "kinetic_energy": "B 59%, O 32%", "motion": "bends BO₃ groups"}, {"frequency_cm-1": 728, "symmetry": "Eu (⊥ c)", "relative_intensity": 6, "raman_active": false, "kinetic_energy": "O 87%", "motion": "bends BO₃ groups"}, {"frequency_cm-1": 751, "symmetry": "Ag", "relative_intensity": null, "raman_active": true, "kinetic_energy": "O 52%, B 48%", "motion": "bends BO₃ groups"}, {"frequency_cm-1": 983, "symmetry": "Ag", "relative_intensity": null, "raman_active": true, "kinetic_energy": "O 100%", "motion": "stretches B–O symmetrically"}, {"frequency_cm-1": 994, "symmetry": "Au (∥ c)", "relative_intensity": 1, "raman_active": false, "kinetic_energy": "O 99%", "motion": "stretches B–O symmetrically"}, {"frequency_cm-1": 1260, "symmetry": "Eg", "relative_intensity": null, "raman_active": true, "kinetic_energy": "B 75%, O 25%", "motion": "stretches B–O antisymmetrically"}, {"frequency_cm-1": 1263, "symmetry": "Eu (⊥ c)", "relative_intensity": 100, "raman_active": false, "kinetic_energy": "B 73%, O 27%", "motion": "stretches B–O antisymmetrically"}]}, "ground_state": {"method": "r²SCAN+U", "program": "dft", "energy_above_hull_meV_per_atom": 75, "magnetic_order": "ferromagnetic", "kind_of_order_is_decided_in_this_method": false}, "notes_on_the_results": {"notes": ["The Born charges, as means over directions and each element's atoms, are 2.36 for Co, 4.08 for Si, 2.32 for B and −1.85 for O. A line's dipole needn't follow from the mean Born charges, since their principal values run from 1.21 to 2.88 for B and from −2.46 to −1.21 for O.", "The remaining notes are on the crystal's structure and ground state.", "The magnetic order is undecided, since the lowest states are too close to rank with confidence.", "The gap depends on the order: in r²SCAN+U and on the same k-points, another state, with opposed spins and no net moment, has a gap that is 0.06 eV wider."]}, "run_times": {"this_property": ["r²SCAN+U finite-difference Γ-point phonons with their ground state (10 atoms, 100 k-points, spin-polarised): 36 s on 16 vCPUs (AMD EPYC).", "r²SCAN+U single point with Berry-phase polarisation, 11 runs (10 atoms, 5×5×5 k-mesh, spin-polarised): 12 to 55 s each on 4 vCPUs (Intel Xeon), summing to 5.7 min.", "HSE06 single point (10 atoms, 32 k-points, spin-polarised): 28 s on 16 vCPUs (Intel Xeon).", "HSE06 DFPT permittivity and Born charges with their ground state (10 atoms, 32 k-points, further k-points of its own for the field's response, spin-polarised): 47 s on 16 vCPUs (Intel Xeon).", "Together these used 52 vCPU-minutes."]}}